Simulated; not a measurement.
{"material": "amorphous SiO₂/largely crystalline HfO₂ with an oxide layer of 75% Ta and 25% Ga", "family": "dipole layers between amorphous silica and largely crystalline hafnia", "design": {"dopant": "Ga", "codopant": "Ta", "share": 75}, "added_cations_1e14_per_cm2": {"Ga": 1.81, "Ta": 5.44}, "method": "Learned potentials made this structure. NEP89 quenched the two films, and PET-MAD relaxed them, and then, with every mass set to 25 u, melted the middle of the stack at 5000 K, held it at 3200 K for 4.5 ps, cooled it to 1400 K in 9 ps and then to 100 K, and relaxed it. r²SCAN at 500 eV (PAW, Γ point, dipole correction) then relaxed it for up to 12 steps, towards 0.12 eV/Å. Atoms tagged 0 stayed where the potentials put them, and those tagged 2 moved as one body. The undoped stacks' and crystalline oxides' values were calculated beforehand in the DFT code, with the same PAW files. A threshold shift is the vacuum step of a blank, which is the same stack with a layer of HfO₂, less this stack's.", "check_against_measurements": "This method missed its check: for six elements, differences between mean shifts were 0.32 V off, where 0.25 was allowed and predicting no change gives 0.44. That supports a large change's direction, and not its size. The other quantities are unchecked. No measured shift was compared for Ga.", "limits": "There is no silicon channel, gate metal or fixed charge, and the layer was put at the interface by hand. The potentials have no explicit long-range electrostatics. PET-MAD's energies favour large dipoles more than r²SCAN's do, so it probably exaggerates differences between layers. The slab's free faces can set its gap. The melt's height is fixed by an assumed volume for each oxide, which the added thickness mostly repeats.", "note": "This is one small glass. Its step scatters from glass to glass by 0.6 to 1.2 V, depending on the layer, so only the mean of many is a prediction. A state's shares are as the DFT code divides it among the atoms, and another division would give other shares.", "zero_of_the_shifts": "The blank only adds HfO₂ to HfO₂, which should shift nothing, yet its vacuum step lies 0.26 ± 0.05 V from that of the stack with no layer, for an unknown cause. So the zero of these shifts is unsure by about that much, and those from the blank were mostly more negative than the measured ones. This layer's mean shift is negative from the blank and positive from the stack with no layer, so the calculation doesn't show which way it moves a threshold.", "threshold_shift_of_all_cells_V": {"mean": -0.124, "standard_error": 0.075, "cells": 127, "mean_from_the_stack_with_no_layer": 0.145}, "r2SCAN": {"vacuum_step_hafnia_less_silica_eV": -2.168, "slab_gap_eV": 3.294, "highest_filled_state_shares": {"O": 0.96, "Si": 0.03, "Hf": 0.0, "Ga": 0.01, "Ta": 0.0}, "lowest_empty_state_shares": {"O": 0.35, "Si": 0.01, "Hf": 0.07, "Ga": 0.0, "Ta": 0.57}, "threshold_shift_V": 0.997, "largest_force_left_eV_per_angstrom": 0.053, "dopants": {"Ga": {"effective_coordination_number": 3.41, "oxygen_bond_angstrom": 1.81, "share_of_its_oxygens_on_Si": 1.0, "share_of_its_oxygens_on_Hf": 0.0}, "Ta": {"effective_coordination_number": 4.89, "oxygen_bond_angstrom": 1.925, "share_of_its_oxygens_on_Si": 0.32, "share_of_its_oxygens_on_Hf": 0.56}}, "Si_O_Si_bridges": 41, "oxygens_on_one_Si": 15, "O_O_bonds": 0}, "structure_from_the_learned_potentials": {"cell_angstrom": [10.5, 10.5, 29.0], "elements": "O O O O O Si Si O O O O O O O Si O O Si O O O Si Si Si Si O O Si O O O Si O Si O O O O O O O Si O O O Si O Si O O Si Si O O Si O Si O O Si Si O O O Si O Si O O Si O Si Hf Hf Hf Hf Hf O O O O Hf O O Hf O Hf Hf Hf O O O O Hf O Hf O O O O O O O O O O O O O O O Hf Hf O Hf O Hf O O O Hf O Hf O O O O Hf O Hf O Hf Hf Hf O O O O O O O O O Hf Ga O Ta O O O Ta O O O O O O O O Ta O Ta Ta Ga O O O O O Ta", "tags": "11101111001111100001111010001011000001101101100001000001001011000110000121212121212221212211122211122221221121121221221211112211111121221221221111111111111111111111111111", "positions_angstrom": [[5.081, 9.725, 14.416], [2.159, 7.911, 10.529], [2.299, 4.504, 9.899], [6.349, 4.383, 5.691], [6.478, 9.021, 9.338], [3.168, 7.862, 11.79], [3.351, 3.552, 10.707], [4.566, 8.214, 11.087], [3.03, 7.819, 6.043], [0.044, 4.913, 8.421], [8.365, 1.271, 11.258], [7.764, 3.516, 12.297], [6.688, 7.959, 17.754], [8.601, 6.416, 12.091], [5.647, 0.379, 13.37], [4.617, 9.996, 6.212], [5.6, 1.878, 5.697], [1.66, 4.864, 8.478], [2.139, 3.711, 7.445], [3.278, 6.454, 12.599], [7.071, 8.21, 11.743], [7.355, 6.883, 13.06], [2.463, 9.046, 9.364], [7.954, 4.515, 5.955], [5.944, 9.033, 10.914], [3.749, 8.804, 8.392], [10.024, 2.492, 7.377], [2.183, 3.877, 5.824], [6.595, 2.76, 9.936], [4.959, 3.397, 7.77], [2.677, 10.436, 10.174], [7.933, 2.762, 10.835], [3.728, 3.622, 5.395], [8.817, 10.15, 6.091], [9.662, 0.844, 5.36], [1.021, 2.878, 5.229], [1.15, 9.013, 8.39], [5.869, 6.2, 12.868], [6.95, 6.563, 9.416], [2.187, 6.271, 7.882], [7.849, 5.629, 14.25], [4.51, 5.376, 12.678], [5.723, 0.973, 8.17], [9.48, 8.342, 9.706], [5.628, 10.43, 11.772], [6.803, 7.678, 8.242], [1.872, 5.429, 5.416], [10.202, 9.527, 8.874], [5.679, 7.827, 7.073], [4.148, 4.358, 13.873], [5.149, 3.364, 6.143], [10.038, 2.383, 5.749], [9.385, 9.998, 7.592], [8.171, 4.303, 7.571], [5.798, 0.552, 6.588], [4.041, 2.385, 9.818], [9.48, 3.697, 8.319], [8.848, 3.365, 5.209], [10.334, 0.214, 9.977], [4.233, 8.568, 6.878], [9.716, 0.421, 11.48], [9.108, 3.323, 9.851], [7.244, 10.468, 6.208], [8.555, 5.945, 5.439], [9.135, 7.288, 6.158], [4.5, 4.52, 11.305], [5.385, 2.36, 8.941], [8.223, 7.359, 7.517], [0.26, 7.228, 6.336], [1.817, 6.752, 6.371], [8.934, 8.699, 5.356], [4.694, 3.038, 14.646], [1.119, 1.216, 23.355], [2.801, 3.13, 17.719], [3.714, 2.967, 22.27], [0.073, 8.263, 19.636], [8.962, 6.467, 22.247], [6.742, 1.292, 18.164], [2.597, 4.715, 21.974], [1.324, 6.402, 20.092], [7.842, 4.718, 21.962], [5.227, 1.278, 19.622], [5.084, 2.971, 23.743], [7.526, 9.961, 23.78], [6.378, 1.215, 23.366], [2.465, 9.578, 16.109], [3.714, 6.468, 22.267], [10.49, 7.512, 16.396], [8.96, 9.966, 22.246], [2.271, 2.964, 23.791], [9.275, 9.99, 20.075], [3.93, 4.901, 18.178], [1.722, 7.031, 15.331], [6.379, 4.716, 23.363], [10.329, 2.966, 23.722], [1.123, 4.714, 23.357], [9.016, 6.336, 16.596], [9.85, 3.312, 14.343], [6.747, 4.686, 18.092], [5.124, 1.223, 21.784], [5.124, 8.217, 21.783], [7.528, 6.467, 23.778], [2.269, 6.467, 23.784], [4.557, 7.494, 15.541], [7.843, 8.216, 21.959], [10.371, 1.22, 21.765], [8.354, 3.085, 16.328], [9.253, 4.599, 18.429], [10.372, 8.22, 21.767], [9.692, 0.634, 15.084], [3.822, 7.934, 18.305], [6.38, 8.214, 23.362], [7.986, 6.301, 18.312], [7.527, 2.968, 23.78], [1.123, 8.218, 23.354], [9.252, 2.839, 20.142], [3.712, 9.97, 22.266], [5.083, 9.97, 23.738], [1.283, 10.098, 19.257], [2.268, 9.967, 23.787], [5.421, 8.184, 19.638], [1.286, 2.813, 19.415], [7.9, 2.995, 18.448], [6.573, 9.838, 19.72], [10.33, 6.468, 23.721], [5.083, 6.468, 23.743], [9.373, 1.254, 17.99], [7.95, 10.088, 18.253], [9.231, 6.672, 19.981], [5.368, 4.677, 19.68], [4.028, 3.011, 20.073], [0.233, 4.564, 19.665], [8.96, 2.967, 22.247], [0.08, 1.218, 19.669], [2.596, 1.219, 21.972], [10.371, 4.715, 21.769], [6.508, 2.975, 19.966], [2.598, 8.22, 21.973], [5.122, 4.721, 21.784], [4.033, 9.934, 20.039], [10.327, 9.972, 23.72], [7.842, 1.216, 21.968], [2.732, 8.845, 13.039], [2.992, 9.844, 18.102], [8.293, 7.262, 10.516], [1.17, 2.47, 16.679], [7.962, 3.84, 14.171], [9.42, 8.546, 17.974], [6.476, 6.482, 19.881], [4.966, 9.856, 17.17], [9.996, 2.246, 15.885], [7.604, 9.838, 16.179], [7.204, 0.558, 13.791], [3.944, 6.386, 20.205], [1.503, 4.954, 18.007], [2.545, 2.706, 11.8], [6.291, 3.313, 14.835], [9.977, 8.621, 14.928], [1.363, 7.769, 18.012], [2.668, 6.367, 18.711], [4.722, 1.696, 13.672], [5.923, 8.843, 16.021], [8.604, 9.722, 14.245], [1.981, 1.088, 11.328], [7.351, 8.121, 14.25], [3.564, 1.289, 18.261], [3.88, 2.941, 16.034], [9.261, 9.703, 12.475], [0.458, 1.076, 12.256], [2.971, 8.29, 14.878]]}, "structure_after_r2SCAN": {"cell_angstrom": [10.5, 10.5, 29.0], "elements": "O O O O O Si Si O O O O O O O Si O O Si O O O Si Si Si Si O O Si O O O Si O Si O O O O O O O Si O O O Si O Si O O Si Si O O Si O Si O O Si Si O O O Si O Si O O Si O Si Hf Hf Hf Hf Hf O O O O Hf O O Hf O Hf Hf Hf O O O O Hf O Hf O O O O O O O O O O O O O O O Hf Hf O Hf O Hf O O O Hf O Hf O O O O Hf O Hf O Hf Hf Hf O O O O O O O O O Hf Ga O Ta O O O Ta O O O O O O O O Ta O Ta Ta Ga O O O O O Ta", "tags": "11101111001111100001111010001011000001101101100001000001001011000110000121212121212221212211122211122221221121121221221211112211111121221221221111111111111111111111111111", "positions_angstrom": [[5.297, 9.496, 14.242], [2.263, 7.762, 10.44], [2.246, 4.455, 9.909], [6.349, 4.383, 5.691], [6.576, 9.01, 9.272], [3.314, 7.778, 11.655], [3.325, 3.506, 10.672], [4.715, 8.049, 10.951], [3.03, 7.819, 6.043], [0.044, 4.913, 8.421], [8.329, 1.12, 11.087], [7.888, 3.335, 12.244], [7.032, 7.539, 17.372], [8.761, 6.239, 11.898], [5.856, 0.186, 13.236], [4.617, 9.996, 6.212], [5.6, 1.878, 5.697], [1.66, 4.864, 8.478], [2.139, 3.711, 7.445], [3.52, 6.456, 12.643], [7.211, 8.082, 11.662], [7.549, 6.653, 12.909], [2.46, 8.997, 9.35], [7.954, 4.515, 5.955], [6.078, 8.902, 10.838], [3.749, 8.804, 8.392], [10.024, 2.492, 7.377], [2.183, 3.877, 5.824], [6.556, 2.74, 9.946], [4.959, 3.397, 7.77], [2.679, 10.322, 10.263], [7.939, 2.648, 10.758], [3.728, 3.622, 5.395], [8.817, 10.15, 6.091], [9.662, 0.844, 5.36], [1.021, 2.878, 5.229], [1.15, 9.013, 8.39], [6.074, 5.99, 12.696], [6.935, 6.522, 9.38], [2.187, 6.271, 7.882], [8.06, 5.43, 14.087], [4.672, 5.258, 12.583], [5.723, 0.973, 8.17], [9.519, 8.347, 9.709], [5.746, 10.287, 11.651], [6.803, 7.678, 8.242], [1.872, 5.429, 5.416], [10.202, 9.527, 8.874], [5.679, 7.827, 7.073], [4.36, 4.192, 13.745], [5.149, 3.364, 6.143], [10.038, 2.383, 5.749], [9.385, 9.998, 7.592], [8.171, 4.303, 7.571], [5.798, 0.552, 6.588], [3.989, 2.33, 9.773], [9.48, 3.697, 8.319], [8.848, 3.365, 5.209], [10.418, 0.265, 9.883], [4.233, 8.568, 6.878], [9.751, 0.412, 11.356], [9.113, 3.261, 9.825], [7.244, 10.468, 6.208], [8.555, 5.945, 5.439], [9.135, 7.288, 6.158], [4.489, 4.508, 11.175], [5.359, 2.348, 8.931], [8.223, 7.359, 7.517], [0.26, 7.228, 6.336], [1.817, 6.752, 6.371], [8.934, 8.699, 5.356], [4.951, 2.852, 14.456], [1.512, 0.824, 22.97], [3.146, 2.775, 17.516], [4.106, 2.574, 21.886], [0.44, 7.893, 19.262], [9.354, 6.074, 21.862], [7.097, 0.915, 17.836], [2.99, 4.323, 21.59], [1.717, 6.044, 19.772], [8.235, 4.325, 21.578], [5.582, 0.864, 19.233], [5.477, 2.578, 23.359], [7.919, 9.568, 23.396], [6.771, 0.823, 22.982], [2.75, 9.2, 15.826], [4.107, 6.076, 21.883], [10.822, 7.177, 16.017], [9.352, 9.574, 21.861], [2.663, 2.572, 23.407], [9.652, 9.614, 19.709], [4.292, 4.563, 17.819], [2.039, 6.684, 15.005], [6.771, 4.324, 22.979], [10.721, 2.574, 23.337], [1.516, 4.322, 22.972], [9.44, 5.913, 16.245], [10.145, 3.129, 14.149], [7.11, 4.314, 17.728], [5.516, 0.83, 21.4], [5.517, 7.824, 21.399], [7.92, 6.074, 23.393], [2.662, 6.074, 23.399], [4.89, 7.172, 15.236], [8.236, 7.824, 21.575], [10.763, 0.828, 21.381], [8.63, 2.699, 16.028], [9.606, 4.189, 18.053], [10.764, 7.828, 21.382], [10.046, 0.336, 14.789], [4.154, 7.552, 17.95], [6.773, 7.822, 22.977], [8.364, 5.914, 17.937], [7.919, 2.575, 23.395], [1.515, 7.825, 22.97], [9.606, 2.447, 19.779], [4.104, 9.577, 21.882], [5.475, 9.577, 23.354], [1.634, 9.708, 18.915], [2.661, 9.575, 23.403], [5.79, 7.807, 19.241], [1.641, 2.455, 19.152], [8.235, 2.614, 18.127], [6.952, 9.444, 19.38], [10.722, 6.075, 23.337], [5.476, 6.076, 23.359], [9.729, 0.893, 17.638], [8.326, 9.737, 17.931], [9.644, 6.24, 19.59], [5.739, 4.322, 19.295], [4.366, 2.651, 19.646], [0.573, 4.221, 19.3], [9.353, 2.575, 21.862], [0.458, 0.851, 19.299], [2.988, 0.826, 21.587], [10.764, 4.322, 21.384], [6.839, 2.603, 19.614], [2.991, 7.828, 21.589], [5.514, 4.329, 21.4], [4.406, 9.535, 19.694], [10.72, 9.58, 23.336], [8.235, 0.824, 21.584], [2.885, 8.795, 12.863], [3.343, 9.469, 17.756], [8.378, 7.147, 10.381], [1.486, 2.12, 16.449], [8.221, 3.642, 14.082], [9.747, 8.156, 17.617], [6.87, 6.112, 19.514], [5.35, 9.489, 16.99], [10.343, 1.954, 15.598], [7.921, 9.546, 15.919], [7.422, 0.309, 13.635], [4.338, 6.015, 19.831], [1.85, 4.571, 17.694], [2.608, 2.657, 11.824], [6.523, 3.146, 14.715], [10.198, 8.261, 14.566], [1.683, 7.367, 17.659], [3.021, 6.0, 18.369], [4.972, 1.531, 13.482], [6.238, 8.489, 15.728], [8.868, 9.489, 14.032], [1.994, 1.063, 11.32], [7.556, 7.871, 14.1], [3.893, 0.893, 17.939], [4.147, 2.634, 15.818], [9.458, 9.586, 12.251], [0.414, 1.175, 12.155], [3.284, 7.951, 14.556]]}, "run_times": ["melt and quench of 2 cells with the learned potential PET-MAD, 64 runs (170 atoms): 2,412 to 5,219 s each on 4 vCPUs (AMD EPYC, Intel Xeon).", "r²SCAN relaxation, 128 runs (170 atoms): 120 to 754 s each on 16 vCPUs (AMD EPYC, Intel Xeon).", "HSE06 single point, 4 runs (170 atoms): 473 to 785 s each on 16 vCPUs (AMD EPYC, Intel Xeon)."]}